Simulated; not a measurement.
{"formula": "ScInO3", "space_group": "P6_3/mmc", "property": "band gap under pressure", "method": {"name": "r²SCAN, from cells of slightly less and more volume with the shape and atoms relaxed, at 0 K", "program": "dft", "known_error": "In our tests of r²SCAN on nine mostly stiff crystals without moments, the gap's dE/d ln V was on average 1.0 eV from the measured one and its dE/dP 7 meV per GPa, though a soft crystal's error per GPa can be many times that."}, "notes": ["The remaining notes are on the crystal's structure and ground state.", "The gap in r²SCAN is typically 20 to 30% too narrow, by our tests."], "caution": "The crystal's structure or ground state is in some doubt; see the notes after the results.", "values": {"gap_slope_with_pressure_meV_per_GPa": 37.1, "gap_slope_with_log_volume_eV": -6.29, "least_direct_gap_slope_with_log_volume_eV": -6.29, "hydrostatic_bulk_modulus_GPa": 170}, "structure": {"cell": {"a": 3.434, "c": 12.532}, "sites": [["Sc", "2c", "1/3", "2/3", 0.25], ["In", "2a", 0, 0, 0], ["O", "2b", 0, 0, 0.25], ["O", "4f", "1/3", "2/3", 0.0814]], "relaxed_in": "r²SCAN", "starting_structure": "a calculated one from the Alexandria database"}, "ground_state": {"method": "r²SCAN", "program": "dft", "energy_above_hull_meV_per_atom": 89, "band_gap_eV": 2.96, "magnetic_order": "none"}, "notes_on_the_results": {"notes": ["With 2% less and more volume (steps of 0.02 in ln V), and the shape and atoms relaxed, the pressure changes by +3.54 and −3.24 GPa, which is a bulk modulus of 170 GPa. Each 1% of volume changes a by 0.29% and c by 0.43%.", "The r²SCAN gap changes by +127 meV when squeezed and by −124 meV when stretched, so dE/d ln V is −6.29 eV and dE/dP is 37.1 meV per GPa.", "The gap stays direct, so the least direct gap has nearly the same slope.", "The remaining notes are on the crystal's structure and ground state.", "Another structure of this formula, one from OQMD in space group R-3, lies 52 meV per atom below the crystal."]}, "run_times": {"this_property": ["r²SCAN relaxation in a fixed cell, 5 runs (10 atoms, 363 k-points): from 10 s (1 step) to 17 s (3 steps) on 4 vCPUs (AMD EPYC), summing to 67 s.", "r²SCAN single point with band energies, 3 runs (10 atoms, 98 k-points, bands at 44 k-points): 8 to 9 s each on 4 vCPUs (AMD EPYC), summing to 26 s.", "Together these used 6.2 vCPU-minutes."]}}